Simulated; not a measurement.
{"formula": "K2AgGeBr5", "space_group": "Cmc2_1", "property": "Bader charges", "method": {"name": "r²SCAN+rVV10, with Bader's analysis of the density", "program": "our DFT code", "known_error": "In our tests on over 100 crystals, our DFT code's and VASP's mean charges of an element differed by 0.01 e in the median, and by about 0.3 e at most, in perchlorates, where our DFT code's match a calculation with all the electrons."}, "notes": ["Sites are numbered by element in the order of the structure's list, and are given only where an element's atoms differ by 0.05 e or more.", "A Bader charge is not an oxidation state: in a salt it's usually smaller, and in an alloy it also counts how the atoms share the space.", "Our own script averages the atoms' charges, and gives any maximum of the density on a bond between two like atoms of a non-metal or metalloid to those atoms.", "The remaining notes are on the crystal's structure and ground state.", "r²SCAN+rVV10 puts Cu's and Ag's filled d levels too high, so such a compound's gap is typically 1 to 2 eV too narrow, and can close."], "caution": "The crystal's structure or ground state is in some doubt; see the notes after the results.", "structure": {"cell": {"a": 4.273, "b": 18.55, "c": 13.602}, "sites": [["K", "4a", 0, 0.1076, 0], ["K", "4a", 0, 0.1293, 0.381], ["Ag", "4a", 0, 0.4573, 0.2329], ["Ge", "4a", 0, 0.2125, 0.6724], ["Br", "4a", 0, 0.0545, 0.6224], ["Br", "4a", 0, 0.2816, 0.0339], ["Br", "4a", 0, 0.3018, 0.3148], ["Br", "4a", 0, 0.3541, 0.6868], ["Br", "4a", 0, 0.4967, 0.9114]], "relaxed_in": "r²SCAN+rVV10", "starting_structure": "a calculated one from the Alexandria database"}, "values": {"mean_charges_e": {"K": 0.85, "Ag": 0.44, "Ge": 1.01, "Br": -0.63}, "charges_of_unlike_sites_e": {"Br1": -0.55, "Br2": -0.63, "Br3": -0.62, "Br4": -0.66, "Br5": -0.69}, "mean_basin_volumes_Å3": {"K": 21.5, "Ag": 23.6, "Ge": 18.4, "Br": 36.9}}, "ground_state": {"method": "r²SCAN+rVV10", "program": "our DFT code", "energy_above_hull_meV_per_atom": 25, "magnetic_order": "none"}, "notes_on_the_results": {"notes": ["The remaining notes are on the crystal's structure and ground state.", "The crystal's relaxation moved far from the starting structure."]}, "run_times": {"this_property": ["Our DFT code, r²SCAN+rVV10 single point with Bader charges (18 atoms, 80 k-points): 23 s on 16 vCPUs (Intel Xeon)."]}}